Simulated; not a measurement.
{"formula": "CsLiMoO4", "space_group": "F-43m", "property": "orbital make-up of the electronic states", "method": {"name": "r²SCAN, with Löwdin's projections of the states", "program": "our DFT code", "known_error": "In our tests on 61 crystals, our DFT code and VASP agreed within 0.05 eV on a centre and 1 point on a share nine times in ten, but another choice of orbitals often changes a share by 10 to 60% of itself, and typically moves a centre by 0.1 eV, or by 0.3 for an early metal's d and 0.7 for a metal's p."}, "notes": ["Our DFT code projects the states on free atoms' orbitals, made orthogonal by Löwdin's method, and our own script averages over energy, so counts and shares are approximate.", "A shell's centre is the mean energy of the middle 80% of its filled states, over all its element's atoms, and its marks are the means around their 10% and 90% points. Its count includes its share of the bonds, so a formally empty shell has one too.", "What a shell has below the lowest energy that is counted, as in the 2s bands of N, O and F, is left out, so its count can be short.", "Energies are from the valence-band top, and states are counted down to −12 eV, or −17 for Cs 5p. A shell may have gaps between its marks, so its centre is a mean and needn't be a level. Weight in a distant band can pull a mark far out, and the centre too.", "The shares of the highest filled and the lowest empty state are means over any states that are degenerate with them. Those within 0.3 eV can differ, since a flatter band nearby can outweigh that state.", "The rest of the states lies in shells that aren't named, such as most elements' outer s, or in no orbital, as between the atoms. Most metals' empty p shells aren't projected on, so their neighbours' counts and shares take in part of that weight.", "The empty d shell of Cs isn't projected on, so the other atoms' shares take in part of that weight.", "These states are calculated without spin–orbit coupling, which would split Cs 5p.", "The remaining notes are on the crystal's structure and ground state.", "A real form can lie above another if it is made at high pressure or temperature. DFT can also misrank two forms, as r²SCAN puts rutile above anatase, and hcp Co above bcc.", "In a wide-gap oxide of Ti, V, Nb, Ta, Mo or W, the gap in r²SCAN is typically 0 to 15% below the measured edge of absorption, by our tests."], "caution": "The crystal's structure or ground state is in some doubt; see the notes after the results.", "values": {"filled_shells": {"Cs 5p": {"electrons_per_atom": 6.0, "centre_eV": -6.14, "lower_mark_eV": -6.2, "upper_mark_eV": -5.9}, "Mo 4d": {"electrons_per_atom": 3.5, "centre_eV": -3.15, "lower_mark_eV": -3.6, "upper_mark_eV": -2.8}, "O 2p": {"electrons_per_atom": 4.9, "centre_eV": -1.45, "lower_mark_eV": -3.4, "upper_mark_eV": -0.2}}, "shares_within_0.3_eV_of_the_valence_band_top_percent": {"O 2p": 98, "the rest": 1}, "shares_within_0.3_eV_of_the_conduction_band_bottom_percent": {"Mo 4d": 54, "O 2p": 36, "the rest": 10}, "shares_of_the_highest_filled_state_percent": {"O 2p": 99, "the rest": 1}, "shares_of_the_lowest_empty_state_percent": {"Mo 4d": 52, "O 2p": 31, "the rest": 16}}, "structure": {"cell": {"a": 8.415}, "sites": [["Cs", "4a", 0, 0, 0], ["Li", "4c", 0.25, 0.25, 0.25], ["Mo", "4b", 0.5, 0.5, 0.5], ["O", "16e", 0.379, 0.379, 0.379]], "relaxed_in": "r²SCAN", "starting_structure": "a calculated one from the Materials Project"}, "ground_state": {"method": "r²SCAN", "program": "our DFT code", "energy_above_hull_meV_per_atom": 7, "magnetic_order": "none"}, "notes_on_the_results": {"notes": ["The highest energy at which Cs 5p holds most of the states is −6.07 eV, and the next band begins 2.35 eV above that.", "The remaining notes are on the crystal's structure and ground state.", "The crystal lies 7 meV per atom above another structure of this formula, one from OQMD in space group Cc."]}, "run_times": {"this_property": ["Our DFT code, r²SCAN single point with density of states (7 atoms, 5×5×5 k-mesh, 12×12×12 k-mesh for the density of states): 17 s on 4 vCPUs (AMD EPYC)."]}}